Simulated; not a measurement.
{"series": "on hydroxylated rutile SnO₂(110), with 4.7 terminal OH and 4.7 bridging OH per nm²: first MEt₃ binds at O–H and loses Et as C₂H₆; and in this step H₂O replaces the grafted group's Et with OH, releasing C₂H₆", "what_changes": "the central atom M", "about": "These values are gathered from the members' own records, and the series may have further members that aren't given here. A pair of members is compared in the methods that have both. The methods disagree on it if two put it in opposite orders, each by more than any stated margin, and it's otherwise too close to tell if one is within that margin. Signs are counted likewise. A percentage is null where the mean size is within the margin. Agreement between methods doesn't show that they're right.", "quantities": [{"quantity": "the barrier from the lowest earlier minimum on the surface to the saddle, in eV", "methods_and_checks": ["Plane-wave PAW DFT on slabs in the DFT code, with no zero-point terms. A learned potential proposed the structures, r²SCAN+rVV10 converged them, and any other method is a single point on those. This sort of step missed our check against measurements. Against 4 measured apparent activation energies, of silanes with silica's OH and of water with Al–CH₃, with zero-point terms added, r²SCAN+rVV10 was off by 0.27 eV on average (31% of their mean size), and too low in 2. On the same structures the error was 0.26 eV (30%) in HSE06-D3(BJ), 0.28 eV (33%) in rev-vdW-DF2, 0.48 eV (56%) in RPBE. Of 5 differences over 0.3 eV between those cases, r²SCAN+rVV10 had the right sign in 3, and was off by 0.45 eV (55%) on average. One reference was measured in supercritical CO₂, and one is our slope through two measured rates. No barrier of a metal precursor, or on a nitride, was checked. As a rough test of energies, one molecule's ligand exchanges in r²SCAN+rVV10 released this share of a whole cycle's measured heat, which includes the film's condensation: 72% for Al₂O₃. RPBE has no dispersion term, so can put a state that dispersion binds, as it does a large adsorbed molecule, far too high. The methods' agreement is therefore also counted without it."], "members": [{"member": "Ga", "r²SCAN+rVV10": 1.24, "HSE06-D3(BJ)": 1.31, "rev-vdW-DF2": 1.28, "RPBE": 1.39}, {"member": "In", "note": "Its own record lists a doubt.", "r²SCAN+rVV10": 0.93, "HSE06-D3(BJ)": 1.07, "rev-vdW-DF2": 0.99, "RPBE": 1.13}], "agreement": {"margin": 0.03, "all methods but RPBE": {"on_each_member's_sign": {"agree": 2, "disagree": 0}, "on_each_pair's_order": {"agree": 1, "disagree": 0}}, "all methods": {"on_each_member's_sign": {"agree": 2, "disagree": 0}, "on_each_pair's_order": {"agree": 1, "disagree": 0}}, "HSE06-D3(BJ) against r²SCAN+rVV10": {"on_each_member's_sign": {"agree": 2, "disagree": 0}, "on_each_pair's_order": {"agree": 1, "disagree": 0}, "mean_difference": 0.105, "mean_absolute_difference_as_percent_of_the_mean_size": 9.7, "mean_absolute_difference_in_changes_between_members_as_percent_of_their_mean_size": 22.6}, "rev-vdW-DF2 against r²SCAN+rVV10": {"on_each_member's_sign": {"agree": 2, "disagree": 0}, "on_each_pair's_order": {"agree": 1, "disagree": 0}, "mean_difference": 0.05, "mean_absolute_difference_as_percent_of_the_mean_size": 4.6, "mean_absolute_difference_in_changes_between_members_as_percent_of_their_mean_size": 6.5}, "RPBE against r²SCAN+rVV10": {"on_each_member's_sign": {"agree": 2, "disagree": 0}, "on_each_pair's_order": {"agree": 1, "disagree": 0}, "mean_difference": 0.175, "mean_absolute_difference_as_percent_of_the_mean_size": 16.1, "mean_absolute_difference_in_changes_between_members_as_percent_of_their_mean_size": 16.1}}}, {"quantity": "the largest rise on the whole way from the reactants to the products, any desorption included, in eV", "methods_and_checks": ["Plane-wave PAW DFT on slabs in the DFT code, with no zero-point terms. A learned potential proposed the structures, r²SCAN+rVV10 converged them, and any other method is a single point on those. This sort of step missed our check against measurements. Against 4 measured apparent activation energies, of silanes with silica's OH and of water with Al–CH₃, with zero-point terms added, r²SCAN+rVV10 was off by 0.27 eV on average (31% of their mean size), and too low in 2. On the same structures the error was 0.26 eV (30%) in HSE06-D3(BJ), 0.28 eV (33%) in rev-vdW-DF2, 0.48 eV (56%) in RPBE. Of 5 differences over 0.3 eV between those cases, r²SCAN+rVV10 had the right sign in 3, and was off by 0.45 eV (55%) on average. One reference was measured in supercritical CO₂, and one is our slope through two measured rates. No barrier of a metal precursor, or on a nitride, was checked. As a rough test of energies, one molecule's ligand exchanges in r²SCAN+rVV10 released this share of a whole cycle's measured heat, which includes the film's condensation: 72% for Al₂O₃. RPBE has no dispersion term, so can put a state that dispersion binds, as it does a large adsorbed molecule, far too high. The methods' agreement is therefore also counted without it."], "members": [{"member": "Ga", "r²SCAN+rVV10": 1.24, "HSE06-D3(BJ)": 1.31, "rev-vdW-DF2": 1.28, "RPBE": 1.39}, {"member": "In", "note": "Its own record lists a doubt.", "r²SCAN+rVV10": 0.93, "HSE06-D3(BJ)": 1.07, "rev-vdW-DF2": 0.99, "RPBE": 1.13}], "agreement": {"margin": 0.03, "all methods but RPBE": {"on_each_member's_sign": {"agree": 2, "disagree": 0}, "on_each_pair's_order": {"agree": 1, "disagree": 0}}, "all methods": {"on_each_member's_sign": {"agree": 2, "disagree": 0}, "on_each_pair's_order": {"agree": 1, "disagree": 0}}, "HSE06-D3(BJ) against r²SCAN+rVV10": {"on_each_member's_sign": {"agree": 2, "disagree": 0}, "on_each_pair's_order": {"agree": 1, "disagree": 0}, "mean_difference": 0.105, "mean_absolute_difference_as_percent_of_the_mean_size": 9.7, "mean_absolute_difference_in_changes_between_members_as_percent_of_their_mean_size": 22.6}, "rev-vdW-DF2 against r²SCAN+rVV10": {"on_each_member's_sign": {"agree": 2, "disagree": 0}, "on_each_pair's_order": {"agree": 1, "disagree": 0}, "mean_difference": 0.05, "mean_absolute_difference_as_percent_of_the_mean_size": 4.6, "mean_absolute_difference_in_changes_between_members_as_percent_of_their_mean_size": 6.5}, "RPBE against r²SCAN+rVV10": {"on_each_member's_sign": {"agree": 2, "disagree": 0}, "on_each_pair's_order": {"agree": 1, "disagree": 0}, "mean_difference": 0.175, "mean_absolute_difference_as_percent_of_the_mean_size": 16.1, "mean_absolute_difference_in_changes_between_members_as_percent_of_their_mean_size": 16.1}}}, {"quantity": "the saddle's energy from the gas, in eV", "methods_and_checks": ["Plane-wave PAW DFT on slabs in the DFT code, with no zero-point terms. A learned potential proposed the structures, r²SCAN+rVV10 converged them, and any other method is a single point on those. This sort of step missed our check against measurements. Against 4 measured apparent activation energies, of silanes with silica's OH and of water with Al–CH₃, with zero-point terms added, r²SCAN+rVV10 was off by 0.27 eV on average (31% of their mean size), and too low in 2. On the same structures the error was 0.26 eV (30%) in HSE06-D3(BJ), 0.28 eV (33%) in rev-vdW-DF2, 0.48 eV (56%) in RPBE. Of 5 differences over 0.3 eV between those cases, r²SCAN+rVV10 had the right sign in 3, and was off by 0.45 eV (55%) on average. One reference was measured in supercritical CO₂, and one is our slope through two measured rates. No barrier of a metal precursor, or on a nitride, was checked. As a rough test of energies, one molecule's ligand exchanges in r²SCAN+rVV10 released this share of a whole cycle's measured heat, which includes the film's condensation: 72% for Al₂O₃. RPBE has no dispersion term, so can put a state that dispersion binds, as it does a large adsorbed molecule, far too high. The methods' agreement is therefore also counted without it."], "members": [{"member": "Ga", "r²SCAN+rVV10": 0.48, "HSE06-D3(BJ)": 0.58, "rev-vdW-DF2": 0.57, "RPBE": 1.08}, {"member": "In", "note": "Its own record lists a doubt.", "r²SCAN+rVV10": 0.13, "HSE06-D3(BJ)": 0.31, "rev-vdW-DF2": 0.25, "RPBE": 0.74}], "agreement": {"margin": 0.03, "all methods but RPBE": {"on_each_member's_sign": {"agree": 2, "disagree": 0}, "on_each_pair's_order": {"agree": 1, "disagree": 0}}, "all methods": {"on_each_member's_sign": {"agree": 2, "disagree": 0}, "on_each_pair's_order": {"agree": 1, "disagree": 0}}, "HSE06-D3(BJ) against r²SCAN+rVV10": {"on_each_member's_sign": {"agree": 2, "disagree": 0}, "on_each_pair's_order": {"agree": 1, "disagree": 0}, "mean_difference": 0.14, "mean_absolute_difference_as_percent_of_the_mean_size": 45.9, "mean_absolute_difference_in_changes_between_members_as_percent_of_their_mean_size": 22.9}, "rev-vdW-DF2 against r²SCAN+rVV10": {"on_each_member's_sign": {"agree": 2, "disagree": 0}, "on_each_pair's_order": {"agree": 1, "disagree": 0}, "mean_difference": 0.105, "mean_absolute_difference_as_percent_of_the_mean_size": 34.4, "mean_absolute_difference_in_changes_between_members_as_percent_of_their_mean_size": 8.6}, "RPBE against r²SCAN+rVV10": {"on_each_member's_sign": {"agree": 2, "disagree": 0}, "on_each_pair's_order": {"agree": 1, "disagree": 0}, "mean_difference": 0.605, "mean_absolute_difference_as_percent_of_the_mean_size": 198.4, "mean_absolute_difference_in_changes_between_members_as_percent_of_their_mean_size": 2.9}}}, {"quantity": "the adsorption energy, in eV", "methods_and_checks": ["Plane-wave PAW DFT on slabs in the DFT code, with no zero-point terms. A learned potential proposed the structures, r²SCAN+rVV10 converged them, and any other method is a single point on those. This sort of step missed our check against measurements. Against 4 measured apparent activation energies, of silanes with silica's OH and of water with Al–CH₃, with zero-point terms added, r²SCAN+rVV10 was off by 0.27 eV on average (31% of their mean size), and too low in 2. On the same structures the error was 0.26 eV (30%) in HSE06-D3(BJ), 0.28 eV (33%) in rev-vdW-DF2, 0.48 eV (56%) in RPBE. Of 5 differences over 0.3 eV between those cases, r²SCAN+rVV10 had the right sign in 3, and was off by 0.45 eV (55%) on average. One reference was measured in supercritical CO₂, and one is our slope through two measured rates. No barrier of a metal precursor, or on a nitride, was checked. As a rough test of energies, one molecule's ligand exchanges in r²SCAN+rVV10 released this share of a whole cycle's measured heat, which includes the film's condensation: 72% for Al₂O₃. RPBE has no dispersion term, so can put a state that dispersion binds, as it does a large adsorbed molecule, far too high. The methods' agreement is therefore also counted without it."], "members": [{"member": "Ga", "r²SCAN+rVV10": -0.77, "HSE06-D3(BJ)": -0.73, "rev-vdW-DF2": -0.71, "RPBE": -0.31}, {"member": "In", "note": "Its own record lists a doubt. In its adsorbed state a bond of the surface's own has already changed.", "r²SCAN+rVV10": -0.79, "HSE06-D3(BJ)": -0.76, "rev-vdW-DF2": -0.74, "RPBE": -0.38}], "agreement": {"margin": 0.03, "all methods but RPBE": {"on_each_member's_sign": {"agree": 2, "disagree": 0}, "on_each_pair's_order": {"agree": 0, "disagree": 0, "too_close_to_tell": 1}}, "all methods": {"on_each_member's_sign": {"agree": 2, "disagree": 0}, "on_each_pair's_order": {"agree": 0, "disagree": 0, "too_close_to_tell": 1}}, "HSE06-D3(BJ) against r²SCAN+rVV10": {"on_each_member's_sign": {"agree": 2, "disagree": 0}, "on_each_pair's_order": {"agree": 0, "disagree": 0, "too_close_to_tell": 1}, "mean_difference": 0.035, "mean_absolute_difference_as_percent_of_the_mean_size": 4.5, "mean_absolute_difference_in_changes_between_members_as_percent_of_their_mean_size": null}, "rev-vdW-DF2 against r²SCAN+rVV10": {"on_each_member's_sign": {"agree": 2, "disagree": 0}, "on_each_pair's_order": {"agree": 0, "disagree": 0, "too_close_to_tell": 1}, "mean_difference": 0.055, "mean_absolute_difference_as_percent_of_the_mean_size": 7.1, "mean_absolute_difference_in_changes_between_members_as_percent_of_their_mean_size": null}, "RPBE against r²SCAN+rVV10": {"on_each_member's_sign": {"agree": 2, "disagree": 0}, "on_each_pair's_order": {"agree": 0, "disagree": 0, "too_close_to_tell": 1}, "mean_difference": 0.435, "mean_absolute_difference_as_percent_of_the_mean_size": 55.8, "mean_absolute_difference_in_changes_between_members_as_percent_of_their_mean_size": null}}}, {"quantity": "the reaction energy, in eV", "methods_and_checks": ["Plane-wave PAW DFT on slabs in the DFT code, with no zero-point terms. A learned potential proposed the structures, r²SCAN+rVV10 converged them, and any other method is a single point on those. This sort of step missed our check against measurements. Against 4 measured apparent activation energies, of silanes with silica's OH and of water with Al–CH₃, with zero-point terms added, r²SCAN+rVV10 was off by 0.27 eV on average (31% of their mean size), and too low in 2. On the same structures the error was 0.26 eV (30%) in HSE06-D3(BJ), 0.28 eV (33%) in rev-vdW-DF2, 0.48 eV (56%) in RPBE. Of 5 differences over 0.3 eV between those cases, r²SCAN+rVV10 had the right sign in 3, and was off by 0.45 eV (55%) on average. One reference was measured in supercritical CO₂, and one is our slope through two measured rates. No barrier of a metal precursor, or on a nitride, was checked. As a rough test of energies, one molecule's ligand exchanges in r²SCAN+rVV10 released this share of a whole cycle's measured heat, which includes the film's condensation: 72% for Al₂O₃. RPBE has no dispersion term, so can put a state that dispersion binds, as it does a large adsorbed molecule, far too high. The methods' agreement is therefore also counted without it."], "members": [{"member": "Ga", "r²SCAN+rVV10": -1.41, "HSE06-D3(BJ)": -1.31, "rev-vdW-DF2": -1.32, "RPBE": -1.48}, {"member": "In", "note": "Its own record lists a doubt.", "r²SCAN+rVV10": -1.09, "HSE06-D3(BJ)": -0.97, "rev-vdW-DF2": -0.98, "RPBE": -1.12}], "agreement": {"margin": 0.03, "all methods but RPBE": {"on_each_member's_sign": {"agree": 2, "disagree": 0}, "on_each_pair's_order": {"agree": 1, "disagree": 0}}, "all methods": {"on_each_member's_sign": {"agree": 2, "disagree": 0}, "on_each_pair's_order": {"agree": 1, "disagree": 0}}, "HSE06-D3(BJ) against r²SCAN+rVV10": {"on_each_member's_sign": {"agree": 2, "disagree": 0}, "on_each_pair's_order": {"agree": 1, "disagree": 0}, "mean_difference": 0.11, "mean_absolute_difference_as_percent_of_the_mean_size": 8.8, "mean_absolute_difference_in_changes_between_members_as_percent_of_their_mean_size": 6.3}, "rev-vdW-DF2 against r²SCAN+rVV10": {"on_each_member's_sign": {"agree": 2, "disagree": 0}, "on_each_pair's_order": {"agree": 1, "disagree": 0}, "mean_difference": 0.1, "mean_absolute_difference_as_percent_of_the_mean_size": 8.0, "mean_absolute_difference_in_changes_between_members_as_percent_of_their_mean_size": 6.3}, "RPBE against r²SCAN+rVV10": {"on_each_member's_sign": {"agree": 2, "disagree": 0}, "on_each_pair's_order": {"agree": 1, "disagree": 0}, "mean_difference": -0.05, "mean_absolute_difference_as_percent_of_the_mean_size": 4.0, "mean_absolute_difference_in_changes_between_members_as_percent_of_their_mean_size": 12.5}}}]}